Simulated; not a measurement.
{"formula": "NaSr3Be3(BO3)3F4", "space_group": "R3m", "property": "Pockels effect", "method": {"name": "r²SCAN perturbation theory for χ⁽²⁾, the Raman tensors, the Born charges and the vibrations at Γ, in a clamped cell at 0 K and at low optical frequency", "program": "The DFT code, with our own scripts for combining those by Veithen, Gonze and Ghosez's formula", "known_error": "In our tests on ten bulk crystals with gaps over 1.5 eV in r²SCAN, a main entry was typically 16% from the measured one and 0.6 to 1.3 times it, but three or four times off against films of AlN and GaN, and other entries were rougher."}, "notes": ["r is in Voigt's notation, with x along a and z along c. Symmetry gives the entries that aren't listed, and all change sign in the inverted crystal.", "Each largest value is over all polarisations of the light and directions of the field. The field's sense, which isn't given, is the one that makes r positive, and its parts' signs follow that.", "A field E changes the refractive index n by −n³rE/2.", "The remaining notes are on the crystal's structure and ground state.", "The gap in r²SCAN is typically 20 to 30% too narrow, by our tests."], "structure": {"cell": {"a": 10.506, "c": 8.373}, "sites": [["Na", "3a", 0, 0, 0.0003], ["Sr", "9b", 0.1308, 0.8692, 0.6671], ["Be", "9b", 0.242, 0.758, 0.9687], ["B", "9b", 0.1556, 0.8444, 0.1921], ["O", "9b", 0.2297, 0.7703, 0.1554], ["O", "18c", 0.0059, 0.2413, 0.2095], ["F", "3a", 0, 0, 0.2788], ["F", "9b", 0.2397, 0.7603, 0.4977]], "relaxed_in": "r²SCAN", "starting_structure": "a measured one from the Crystallography Open Database"}, "values": {"largest_r_pm_per_V": 0.98, "largest_n3r_pm_per_V": 3.99, "largest_n3r_over_the_permittivity_along_the_field_pm_per_V": 0.44, "of_the_largest_r": {"light_polarised": "at θ = 87° from z and φ = 30° from x", "field": "at θ = 87° from z and φ = 30° from x", "electrons_part_pm_per_V": 0.73, "ions_part_pm_per_V": 0.25, "clamped_permittivity_along_the_field": 9.12, "vibrations_that_give_most": [{"frequency_cm-1": 235, "part_pm_per_V": 0.32, "kinetic_energy": "65% on F and 19% on O"}, {"frequency_cm-1": 140, "part_pm_per_V": -0.31, "kinetic_energy": "40% on Sr and 33% on O"}, {"frequency_cm-1": 81, "part_pm_per_V": -0.26, "kinetic_energy": "31% on Na, 26% on O, 20% on F and 15% on Sr"}]}, "of_the_largest_n3r": {"light_polarised": "along a", "field": "at θ = 86° from z and φ = 90° from x", "refractive_index": 1.595, "r_pm_per_V": 0.98, "electrons_part_pm_per_V": 0.73, "ions_part_pm_per_V": 0.25, "vibrations_that_give_most": [{"frequency_cm-1": 235, "part_pm_per_V": 0.35, "kinetic_energy": "65% on F and 19% on O"}, {"frequency_cm-1": 81, "part_pm_per_V": -0.29, "kinetic_energy": "31% on Na, 26% on O, 20% on F and 15% on Sr"}]}, "r_pm_per_V": {"r22": -0.98, "r33": -0.33, "r13": 0.06, "r51": 0.05}, "electrons_parts_pm_per_V": {"r22": -0.73, "r33": -0.32, "r13": 0.01, "r51": 0.01}, "ions_parts_pm_per_V": {"r22": -0.25, "r33": 0.0, "r13": 0.05, "r51": 0.03}, "refractive_indices_for_light_polarised": {"across c": 1.595, "along c": 1.54}}, "ground_state": {"method": "r²SCAN", "program": "dft", "energy_above_hull_meV_per_atom": 44, "magnetic_order": "none"}, "notes_on_the_results": {"notes": ["The electrons' response keeps r²SCAN's own gap, which is about 5.7 eV on its k-mesh, though a mesh can miss the band edges. The cell is clamped, as above its acoustic resonances, so the part that a piezoelectric strain adds is left out.", "The ratio of n³r to the clamped permittivity along the field is largest for about the same light and field as n³r. That permittivity is 9.07."]}, "run_times": {"this_property": ["r²SCAN DFPT Raman tensors and χ⁽²⁾ with their ground state (23 atoms, 3×3×3 k-mesh, further k-points of its own for the field's response): 39 s on 16 vCPUs (AMD EPYC).", "r²SCAN DFPT Γ-point phonons, permittivity and Born charges with their ground state (23 atoms, 54 k-points, further k-points of its own for the field's response): 47 s on 16 vCPUs (AMD EPYC).", "Together these used 23 vCPU-minutes."]}}